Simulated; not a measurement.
{"formula": "BaSiO3", "space_group": "R-3m", "property": "Raman spectrum", "method": {"name": "harmonic modes at Γ, from force constants, Born charges and Raman tensors by perturbation theory in r²SCAN, with Placzek's formula for a powder's areas at 532 nm and 300 K, off resonance", "program": "The DFT code, with our own scripts for the modes, their symmetries and their areas", "known_error": "In our tests on 40 insulators, half of 110 measured Raman lines were met within 1.4%, and nine in ten within 7%; the line of largest area was the one that is measured strongest in 8 of 10 crystals (whose spectra we took from memory), and no efficiency was set against a measured one."}, "notes": ["Strongest means of largest area. Widths aren't calculated, and a narrow line may stand taller.", "Only a few kinds of bond are examined in naming a mode's motion, so it may also stretch others.", "The remaining notes are on the crystal's structure and ground state.", "A real form can lie above another if it is made at high pressure or temperature. DFT can also misrank two forms, as r²SCAN puts rutile above anatase, and hcp Co above bcc.", "The gap in r²SCAN is typically 20 to 30% too narrow, by our tests."], "caution": "Some of these results are doubtful; see the notes after them.", "structure": {"cell": {"a": 5.552, "c": 19.967}, "sites": [["Ba", "3a", 0, 0, 0], ["Ba", "6c", 0, 0, 0.2135], ["Si", "3b", 0, 0, 0.5], ["Si", "6c", 0, 0, 0.3806], ["O", "9e", 0.5, 0, 0], ["O", "18h", 0.1413, 0.8587, 0.5583]], "relaxed_in": "r²SCAN", "starting_structure": "a calculated one from the Materials Project"}, "values": {"lines_allowed_by_symmetry": 9, "strongest_line_cm-1": 403, "strongest_line_percent_of_area": 37, "strongest_line_efficiency_1e-9_per_cm_per_sr": 31, "total_efficiency_1e-9_per_cm_per_sr": 82, "lines": [{"frequency_cm-1": 123, "symmetry": "A1g", "area_percent_of_strongest": 14, "kinetic_energy_and_motion": "Ba 99%"}, {"frequency_cm-1": 135, "symmetry": "Eg", "area_percent_of_strongest": 35, "kinetic_energy_and_motion": "Ba 98%"}, {"frequency_cm-1": 307, "symmetry": "Eg", "area_percent_of_strongest": 7, "kinetic_energy_and_motion": "O 74%, Si 24%"}, {"frequency_cm-1": 403, "symmetry": "Eg", "area_percent_of_strongest": 100, "kinetic_energy_and_motion": "O 79%, Si 21%; stretches Si–O"}, {"frequency_cm-1": 506, "symmetry": "A1g", "area_percent_of_strongest": 5, "kinetic_energy_and_motion": "Si 58%, O 42%"}, {"frequency_cm-1": 555, "symmetry": "Eg", "area_percent_of_strongest": 4, "kinetic_energy_and_motion": "Si 52%, O 48%"}, {"frequency_cm-1": 600, "symmetry": "Eg", "area_percent_of_strongest": 5, "kinetic_energy_and_motion": "O 98%"}, {"frequency_cm-1": 698, "symmetry": "A1g", "area_percent_of_strongest": 16, "kinetic_energy_and_motion": "O 59%, Si 41%; stretches Si–O"}, {"frequency_cm-1": 775, "symmetry": "A1g", "area_percent_of_strongest": 82, "kinetic_energy_and_motion": "O 99%; stretches Si–O"}], "optical_modes_by_where_symmetry_allows_them": {"Raman": "4A1g + 5Eg", "infrared": "7A2u + 9Eu", "neither Raman nor infrared": "2A1u + A2g"}, "mean_electronic_permittivity": 3.66}, "ground_state": {"method": "r²SCAN", "program": "dft", "energy_above_hull_meV_per_atom": 256, "magnetic_order": "none"}, "notes_on_the_results": {"notes": ["The line at 775 cm⁻¹ is 82% as strong as the strongest, so a small error could make them change places.", "For the three strongest lines, the sites with at least 15% of the kinetic energy are: O2 (79%) and Si2 (21%) in the Eg line at 403 cm⁻¹; O2 (99%) in the A1g line at 775 cm⁻¹; Ba2 (98%) in the Eg line at 135 cm⁻¹. An element's sites are numbered in the structure's order.", "A separate calculation of its harmonic spectrum, by frozen waves, found no imaginary mode at its own wavevectors.", "The remaining notes are on the crystal's structure and ground state.", "The crystal lies 256 meV per atom above another structure of this formula, one from the Materials Project in space group C2/c."]}, "run_times": {"this_property": ["r²SCAN DFPT Γ-point phonons, permittivity and Born charges with their ground state (15 atoms, 4×4×4 k-mesh, further k-points of its own for the field's response): 27 s on 16 vCPUs (AMD EPYC).", "r²SCAN DFPT Raman tensors and χ⁽²⁾ with their ground state (15 atoms, 3×3×3 k-mesh, 5×5×5 k-mesh for the density and further k-points of its own for the field's response): 53 s on 16 vCPUs (AMD EPYC).", "Together these used 21 vCPU-minutes."]}}